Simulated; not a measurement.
{"formula": "YSc2Fe", "space_group": "P2_1/m", "property": "orbital make-up of the electronic states", "method": {"name": "r²SCAN, with Löwdin's projections of the states", "program": "our DFT code", "known_error": "In our tests on 61 crystals, our DFT code and VASP agreed within 0.05 eV on a centre and 1 point on a share nine times in ten, but another choice of orbitals often changes a share by 10 to 60% of itself, and typically moves a centre by 0.1 eV, or by 0.3 for an early metal's d and 0.7 for a metal's p."}, "notes": ["Our DFT code projects the states on free atoms' orbitals, made orthogonal by Löwdin's method, and our own script averages over energy, so counts and shares are approximate.", "A shell's centre is the mean energy of the middle 80% of its filled states, over all its element's atoms, and its marks are the means around their 10% and 90% points. Its count includes its share of the bonds, so a formally empty shell has one too.", "Energies are from the Fermi level, and states are counted down to −12 eV, or −17 for Y 4d and Sc 3d. A shell may have gaps between its marks, so its centre is a mean and needn't be a level. Weight in a distant band can pull a mark far out, and the centre too.", "Densities of states are of both spins, and are converged to about 5%, except beside narrow peaks and in dips. Those at the Fermi level are averaged over about 0.1 eV, so beside a steep edge they take in its tail.", "The rest of the states lies in shells that aren't named, such as most elements' outer s, or in no orbital, as between the atoms. Most metals' empty p shells aren't projected on, so their neighbours' counts and shares take in part of that weight.", "The d shells of Y and Sc are wide enough to take in part of the neighbours' states, so their weight in the filled states and at the Fermi level can be too high.", "The remaining notes are on the crystal's structure and ground state.", "r²SCAN puts the magnetic metals Cr, Fe and Co too low in energy beside many of their compounds, so one that has been made can seem unstable, most of all where that element is among its competing phases.", "A non-collinear magnetic order, of which none was calculated, may be lower.", "r²SCAN can give a metal moments that are too large, or that the real one lacks, and can choose the wrong order."], "caution": "The crystal's structure or ground state is in some doubt; see the notes after the results.", "structure": {"cell": {"a": 5.895, "b": 8.528, "c": 7.368, "beta": 92.69}, "sites": [["Y", "2e", 0.1143, 0.25, 0.0297], ["Y", "2e", 0.3801, 0.25, 0.5398], ["Sc", "4f", 0.1542, 0.5635, 0.3439], ["Sc", "4f", 0.3716, 0.5596, 0.813], ["Fe", "2e", 0.5987, 0.25, 0.8896], ["Fe", "2e", 0.9307, 0.25, 0.3693]], "relaxed_in": "r²SCAN", "starting_structure": "a calculated one from the Alexandria database"}, "values": {"filled_shells": {"Y 4d": {"electrons_per_atom": 2.3, "centre_eV": -1.37, "lower_mark_eV": -3.0, "upper_mark_eV": -0.3}, "Sc 3d": {"electrons_per_atom": 1.8, "centre_eV": -1.22, "lower_mark_eV": -2.8, "upper_mark_eV": -0.3}, "Fe 3d": {"electrons_per_atom": 6.9, "centre_eV": -2.2, "lower_mark_eV": -3.0, "upper_mark_eV": -0.7}}, "states_at_the_fermi_level_per_eV_per_atom": 0.77, "mean_states_per_eV_per_atom_in_ranges_from_the_fermi_level": {"−1.5 to 0 eV": 1.15, "−0.3 to 0 eV": 0.89, "0 to 0.3 eV": 1.1, "0 to 1.5 eV": 1.47}, "shares_at_the_fermi_level_percent": {"Sc 3d": 44, "Y 4d": 23, "Fe 3d": 14, "the rest": 19}, "states_at_the_fermi_level_per_eV_per_atom_of_its_element": {"Y 4d": 0.7, "Sc 3d": 0.68, "Fe 3d": 0.42}}, "ground_state": {"method": "r²SCAN", "program": "our DFT code", "energy_above_hull_meV_per_atom": 142, "magnetic_order": "antiferromagnetic"}, "notes_on_the_results": {"notes": ["Within 1.5 eV of the Fermi level the density of states, per eV and atom and averaged over about 0.1 eV, is highest (1.79) at +0.75 eV. Within 1.5 eV of the Fermi level it is lowest (0.72) at −0.05 eV.", "The remaining notes are on the crystal's structure and ground state.", "The crystal's relaxation began in space group Pnma with 16 atoms in the primitive cell, and didn't keep that symmetry.", "Against the structure on which the magnetic orders were first compared, the lowest one's relaxation strains the crystal by up to 2.8% and shifts atoms by up to 0.19 Å."]}, "run_times": {"this_property": ["Our DFT code, r²SCAN single point with density of states (32 atoms, 4×4×4 k-mesh, 448-point k-mesh for the density of states, spin-polarised): 8.6 min on 16 vCPUs (AMD EPYC)."]}}